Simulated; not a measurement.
{"formula": "CoBr2", "space_group": "P-3m1", "property": "band gap and magnetic moments under pressure", "method": {"name": "r²SCAN+U+rVV10 (U = 2.3 eV on Co), from cells of slightly less and more volume with the shape and atoms relaxed, at 0 K", "program": "dft", "known_error": "In our tests of r²SCAN on nine mostly stiff crystals without moments, the gap's dE/d ln V was on average 1.0 eV from the measured one and its dE/dP 7 meV per GPa, though a soft crystal's error per GPa can be many times that, and those tests say nothing of a magnet's slopes."}, "notes": ["Its molecules, chains or layers are only weakly bound to one another, so the modulus, and any slope per GPa, is rough.", "The remaining notes are on the crystal's structure and ground state.", "In our tests on five chlorides and bromides, the gap in r²SCAN with a U was up to 1.5 eV too narrow.", "r²SCAN+U+rVV10 can choose the wrong magnetic order, or give one to a crystal that really has none."], "caution": "Some of these results are doubtful; see the notes after them.", "structure": {"cell": {"a": 3.745, "c": 6.101}, "sites": [["Co", "1a", 0, 0, 0], ["Br", "2d", "1/3", "2/3", 0.2356]], "relaxed_in": "r²SCAN+U+rVV10 (U = 2.3 eV on Co)", "starting_structure": "a calculated one from the Materials Project"}, "values": {"gap_slope_with_pressure_meV_per_GPa": -34.6, "gap_slope_with_log_volume_eV": 0.75, "least_direct_gap_slope_with_log_volume_eV": 0.82, "log_moment_slope_with_log_volume": 0.04, "hydrostatic_bulk_modulus_GPa": 21.6}, "measured": ["Measured: bulk modulus 24.9 GPa."], "ground_state": {"method": "r²SCAN+U+rVV10", "program": "dft", "energy_above_hull_meV_per_atom": 0, "band_gap_eV": 2.66, "magnetic_order": "antiferromagnetic"}, "notes_on_the_results": {"notes": ["With 2% less and more volume (steps of 0.02 in ln V), and the shape and atoms relaxed, in the same magnetic order, the pressure changes by +0.48 and −0.39 GPa, which is a bulk modulus of 21.6 GPa. Each 1% of volume changes a by 0.15% and c by 0.71%.", "The r²SCAN+U+rVV10 gap changes by −15 meV when squeezed and by +15 meV when stretched, so dE/d ln V is 0.75 eV and dE/dP is −34.6 meV per GPa.", "The least direct gap changes by −16 meV when squeezed and by +16 meV when stretched, so its dE/d ln V is 0.82 eV and its dE/dP is −37.8 meV per GPa.", "The integral of the spin density's size, which is 1.01 μB per atom, changes by −0.08% when squeezed and by +0.07% when stretched, so d ln m/d ln V is 0.04.", "A slope of under 1 eV in the volume is within the method's error, so even its sign is unsure."]}, "run_times": {"this_property": ["r²SCAN+U+rVV10 relaxation in a fixed cell, 5 runs (6 atoms, 300 k-points, spin-polarised): from 7 s (1 step) to 12 s (3 steps) on 16 vCPUs (AMD EPYC), summing to 50 s.", "r²SCAN+U+rVV10 single point with band energies, 3 runs (6 atoms, 300 k-points, bands at 35 k-points, spin-polarised): 12 to 13 s each on 4 vCPUs (AMD EPYC), summing to 37 s.", "Together these used 16 vCPU-minutes."]}}